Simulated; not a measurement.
{"formula": "AgInO2", "space_group": "R-3m", "property": "point defect", "of": {"defect": "Cl on O's site"}, "method": {"name": "r²SCAN supercell at one k-point, searched from several starting structures in PBEsol, relaxed in VASP, given its energies by single points in our DFT code, corrected for its size, and set against HSE06's band edges", "program": "VASP 6.6.1 for the supercells' structures, with our DFT code for their energies, our DFT code for the band edges and the permittivity, and pydefect 0.10.1 for the correction", "known_error": "Twenty donors' levels were 0.15 eV from measured ones on average, but the seven deeper than 0.1 eV were 0.4 off and the worst 1.4; formation energies were 0.5 eV off for Schottky and Frenkel pairs, nearly all in halides, and a like calculation of neutral oxygen vacancies was 0.8 eV off. All those tests but the oxygen vacancies' had VASP's energies for the supercells, and not our DFT code's. The cells weren't relaxed again in our DFT code, which would usually change the energies only slightly."}, "notes": ["Charges from +1 to −1 were calculated, in a supercell of 64 atoms whose images lie 9.9 Å apart. There, at one k-point, VASP relaxed eight defect structures with PBEsol, and then, with r²SCAN, the best at each charge that the defect held. A relaxation stops, often at its first step in the second functional, once it is predicted to gain under 4 meV more in the first or 8 meV in the second, and that gain is counted. One that runs out of steps may have up to 50 meV left. The size correction (after Kumagai and Oba) uses a static permittivity of 7.4 to 9.0 by axis.", "Only the nearest neighbours are listed, so longer bonds may be left out.", "The remaining notes are on the crystal's structure and ground state.", "r²SCAN puts Cu's and Ag's filled d levels too high, so such a compound's gap is typically 0.8 to 1.5 eV too narrow, and can close."], "caution": "Some of these results are doubtful; see the notes after them.", "structure": {"cell": {"a": 3.284, "c": 18.951}, "sites": [["Ag", "3a", 0, 0, 0], ["In", "3b", 0, 0, 0.5], ["O", "6c", 0, 0, 0.11]], "relaxed_in": "r²SCAN", "starting_structure": "a measured one from the Crystallography Open Database"}, "values": {"host_band_gap_eV": 1.62, "stable_charges": [1, 0], "further_charges_may_be_stable": true, "transition_levels": [{"charges": "+1/0", "above_valence_band_eV": 1.56, "below_conduction_band_eV": 0.06, "kind": "shallow donor"}], "formation_energy_with_fermi_level_at_valence_band_top_eV": {"+1": 1.22, "0": 2.77}, "formation_energy_with_fermi_level_in_mid_gap_eV": 2.03, "growth_for_these_energies": {"chemical_potentials_from_elements_at_0_K_eV": {"Cl": -1.28, "O": -0.69}, "in_equilibrium_with": ["elemental Ag", "solid In₂O₃ from the Materials Project", "solid AgCl from the Materials Project"]}}, "ground_state": {"method": "r²SCAN", "program": "our DFT code", "energy_above_hull_meV_per_atom": 0, "magnetic_order": "none"}, "notes_on_the_results": {"notes": ["Aligned by the mean electrostatic potential, HSE06's valence-band top lies 0.66 eV below r²SCAN's, and its conduction-band bottom 0.23 eV above r²SCAN's, whose gap is 0.73 eV with the supercell's settings. Unless it is said below, a deep level stays put while those edges move, so its depth changes by that edge's shift.", "The formation energies and levels are from single points in our DFT code with r²SCAN, at the same k-point, on the structures that VASP relaxed: the perfect cell's and the defect's at a charge of +1. The elements' energies are our DFT code's too, as the chemical potentials are. The structures, the spins, the orbitals that decide which states count and the band masses are VASP's. So are r²SCAN's own gap and band edges above.", "The level (+1/0) is shallow: no deeper state of its electron was found by a search that began in PBEsol, and a hydrogen-like model with a calculated band mass of 0.32 free-electron masses binds it by roughly 0.062 eV.", "At a charge of +1, it has 1 Ag at 2.20 Å and 3 In at 2.57 Å, where O had 1 Ag at 2.08 Å and 3 In at 2.18 Å, and lies 0.3 Å off the site.", "By these energies the crystal can't form from O₂ at 1000 K and 1 bar (−1.10 eV for O), so the growth that needs the least of that gas is taken, whether or not it is the best.", "At a charge of −1 each of the search's usual starting structures that settled in PBEsol left the extra electrons in its conduction band, which lies too low, or just below it, in an orbital that reaches far from the defect. In the perfect supercell, the best of nine other k-points puts the lowest empty level 0.81 eV higher than the usual one does. So four distorted starting structures were relaxed again at that k-point, whose total energies can't be set against the usual one's. None gave a settled structure with those electrons localised below the usual k-point's conduction band. A DX centre isn't ruled out."]}, "run_times": {"this_property": ["Our DFT code, r²SCAN single point, 3 runs: from 3 s (4 atoms, 196 k-points) to 38 s (64 atoms, 1 k-point) on 4 vCPUs, summing to 68 s.", "Our DFT code, HSE06 single point with band energies (4 atoms, 256 k-points, bands at 3 k-points): 82 s on 16 vCPUs (Intel Xeon).", "Our DFT code, r²SCAN single point with band energies (4 atoms, 432 k-points, bands at 4 k-points): 4 s on 4 vCPUs (Intel Xeon).", "Our DFT code, r²SCAN DFPT Γ-point phonons, permittivity and Born charges with their ground state (4 atoms, 256 k-points, 256-point k-mesh for the field's response in a reduced basis): 5.4 min on 4 vCPUs (Intel Xeon).", "pydefect, finite-size charge corrections, 7 runs: 2 to 3 s each on 4 vCPUs (AMD EPYC), summing to 16 s.", "Its runs, timed or not, include those on the perfect crystal, and any on an element, but not those behind its hull of competing phases."]}}